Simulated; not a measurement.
{"formula": "SrSbS2F", "space_group": "P-1", "property": "refractive index and optical absorption", "method": {"name": "r²SCAN+rVV10 by independent particles, moved to HSE06's gap, without excitons, local fields, phonons or spin–orbit coupling", "program": "dft", "known_error": "In our tests on 54 crystals with direct gaps over 1.2 eV, it missed the refractive index measured below the gap by 3% on average, while Abbe numbers were about a quarter too high, and absorption near the edge was often only half the measured."}, "notes": ["Local fields would lower the index and the absorption most for light polarised perpendicular to its layers. In our tests on four layered semiconductors, that index less the one within the layers was 0.2 to 0.6 too high, so a large birefringence may be half the real one, and a small one many times too small or of the wrong sign. If p, d or f levels of Sb form a band edge, spin–orbit coupling mixes them, which can brighten a weak or forbidden transition, though not one that parity forbids, and can shrink the spread between polarisations.", "The onsets share the error of HSE06's gap. In our tests on 150 semiconductors to which it gave 1 to 4 eV, HSE06 missed the measured gap by 0.3 eV on average, and was up to about 1 eV too narrow in ionic ones.", "Coordinates of k are in the reciprocal axes of the conventional cell.", "The remaining notes are on the crystal's structure and ground state.", "The gap in r²SCAN+rVV10 is typically 20 to 30% too narrow, by our tests."], "caution": "Some of these results are doubtful; see the notes after them.", "structure": {"cell": {"a": 5.785, "b": 5.857, "c": 13.34, "alpha": 85.58, "beta": 86.12, "gamma": 89.84}, "sites": [["Sr", "2i", 0.2318, 0.4792, 0.106], ["Sr", "2i", 0.2682, 0.0162, 0.8939], ["Sb", "2i", 0.2295, 0.9635, 0.3688], ["Sb", "2i", 0.2735, 0.5975, 0.6318], ["S", "2i", 0.1599, 0.3813, 0.3772], ["S", "2i", 0.2186, 0.9615, 0.1909], ["S", "2i", 0.2809, 0.5278, 0.8093], ["S", "2i", 0.335, 0.0203, 0.6291], ["F", "2i", 0.0001, 0.2489, 0.9993], ["F", "2i", 0.5, 0.2516, 0.9992]], "relaxed_in": "r²SCAN+rVV10", "starting_structure": "a calculated one from the Open Quantum Materials Database"}, "values": {"refractive_index_at_long_wavelengths": 2.5, "electronic_permittivity": 6.26, "refractive_index_at_589_nm": 2.87, "refractive_index_at_589_nm_by_polarisation": {"nearly perpendicular to the ab plane": 2.47, "along b": 2.92, "at 7° from a": 3.19}, "birefringence_at_long_wavelengths": 0.382, "birefringence_at_589_nm": 0.72, "abbe_number": null, "onset_of_direct_absorption_at_1_per_μm_eV": 2.32, "onset_above_band_gap_eV": 0.26, "onset_of_direct_absorption_at_10_per_μm_eV": 2.46, "direct_absorption_at_589_nm_per_μm": 0.2, "efficiency_of_an_ideal_solar_cell_0.5_μm_thick_by_direct_absorption_percent": 16.4}, "ground_state": {"method": "r²SCAN+rVV10", "program": "dft", "energy_above_hull_meV_per_atom": 0, "magnetic_order": "none"}, "notes_on_the_results": {"notes": ["Every transition is moved up by 0.42 eV, which makes the least direct gap 2.10 eV, as in HSE06. The band gap in HSE06 is 2.06 eV, and without phonons nothing is absorbed between the two.", "The transition across r²SCAN+rVV10's least direct gap, at the zone-boundary point k = (0, 0.5, 0), is weak: its Kane energy 2|p|²/m is 0.16 eV, as a mean over polarisations. That is summed over the 2 transitions within about 0.03 eV of the lowest. The first transition at that point whose mean Kane energy is 1 eV or more lies 0.48 eV higher.", "Some polarisation reaches 1 per μm at 2.13 eV, and at 2.41 eV all of them do, a spread of 0.27 eV. The first polarisation lies at 36° from a and the last at 5° from c, 85° apart.", "Up to 9 eV, the mean ε₂, smoothed by 0.1 eV, has peaks of 6.9 at 5.0 eV and 6.7 at 7.6 eV.", "Light of 589 nm lies above the direct gap, so the index there is the real part of a complex one, which we haven't tested and which can change fast with the wavelength. The mean index rises by 0.3697 from 656 to 486 nm, for an Abbe number of 5.1, which doesn't count, since the crystal absorbs at or near those wavelengths.", "Sunlight (AM1.5G) offers 13.4 mA/cm² above the band gap of 2.06 eV, of which a film 500 nm thick on a mirror, with no reflection at its front, absorbs 10.2. With only the radiative loss of a perfect absorber with that gap, a film's efficiency would be 16.4%."]}, "run_times": {"this_property": ["HSE06 single point with band energies (20 atoms, 24 k-points, bands at 6 k-points): 35 s on 32 vCPUs (AMD EPYC).", "r²SCAN+rVV10 single point with independent-particle optics, 2 runs (20 atoms, 50 k-points): 24 s (1 k-point for the optics, 54 empty bands) and 10 min (104 empty bands, k·p interpolation between the k-points) on 16 vCPUs (AMD EPYC).", "Together these used 3.1 vCPU-hours."]}}